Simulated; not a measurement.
{"formula": "YMg5Sn6", "space_group": "C2/m", "property": "orbital make-up of the electronic states", "method": {"name": "r²SCAN, with Löwdin's projections of the states", "program": "our DFT code", "known_error": "In our tests on 61 crystals, our DFT code and VASP agreed within 0.05 eV on a centre and 1 point on a share nine times in ten, but another choice of orbitals often changes a share by 10 to 60% of itself, and typically moves a centre by 0.1 eV, or by 0.3 for an early metal's d and 0.7 for a metal's p."}, "notes": ["Our DFT code projects the states on free atoms' orbitals, made orthogonal by Löwdin's method, and our own script averages over energy, so counts and shares are approximate.", "A shell's centre is the mean energy of the middle 80% of its filled states, over all its element's atoms, and its marks are the means around their 10% and 90% points. Its count includes its share of the bonds, so a formally empty shell has one too.", "Energies are from the Fermi level, and states are counted down to −17 eV. A shell may have gaps between its marks, so its centre is a mean and needn't be a level. Weight in a distant band can pull a mark far out, and the centre too.", "Densities of states are of both spins, and are converged to about 5%, except beside narrow peaks and in dips. Those at the Fermi level are averaged over about 0.1 eV, so beside a steep edge they take in its tail.", "The rest of the states lies in shells that aren't named, such as most elements' outer s, or in no orbital, as between the atoms. Most metals' empty p shells aren't projected on, so their neighbours' counts and shares take in part of that weight.", "The d shell of Y is wide enough to take in part of the neighbours' states, so its weight in the filled states and at the Fermi level can be too high.", "These states are calculated without spin–orbit coupling, which would split Sn 5p.", "The remaining notes are on the crystal's structure and ground state.", "r²SCAN puts grey tin, the reference for Sn, about 0.1 eV per atom too far below white tin, the metal (against the real difference in Mehl et al., arXiv:2010.07168). So a metal's formation energy can be about 0.1 eV too high for each Sn atom, as our fit to measured intermetallics also finds, with a wide scatter. That changes its energy above the hull only where elemental Sn is a competing phase."], "values": {"filled_shells": {"Y 4d": {"electrons_per_atom": 2.3, "centre_eV": -2.35, "lower_mark_eV": -6.7, "upper_mark_eV": -0.3}, "Sn 5s": {"electrons_per_atom": 1.7, "centre_eV": -7.26, "lower_mark_eV": -9.6, "upper_mark_eV": -2.7}, "Sn 5p": {"electrons_per_atom": 3.2, "centre_eV": -2.72, "lower_mark_eV": -6.2, "upper_mark_eV": -0.8}}, "states_at_the_fermi_level_per_eV_per_atom": 0.38, "mean_states_per_eV_per_atom_in_ranges_from_the_fermi_level": {"−1.5 to 0 eV": 0.39, "−0.3 to 0 eV": 0.34, "0 to 0.3 eV": 0.4, "0 to 1.5 eV": 0.48}, "shares_at_the_fermi_level_percent": {"Sn 5p": 52, "Y 4d": 21, "Sn 5s": 8, "the rest": 19}, "states_at_the_fermi_level_per_eV_per_atom_of_its_element": {"Y 4d": 0.99, "Sn 5s": 0.058, "Sn 5p": 0.4}}, "structure": {"cell": {"a": 9.316, "b": 10.479, "c": 6.216, "beta": 102.15}, "sites": [["Y", "2a", 0, 0, 0], ["Mg", "2d", 0, 0.5, 0.5], ["Mg", "4g", 0, 0.3371, 0], ["Mg", "4h", 0, 0.1642, 0.5], ["Sn", "4i", 0.2548, 0, 0.742], ["Sn", "8j", 0.2447, 0.328, 0.7334]], "relaxed_in": "r²SCAN", "starting_structure": "a calculated one from the Alexandria database"}, "ground_state": {"method": "r²SCAN", "program": "our DFT code", "energy_above_hull_meV_per_atom": 147, "magnetic_order": "none"}, "notes_on_the_results": {"notes": ["Within 1.5 eV of the Fermi level the density of states, per eV and atom and averaged over about 0.1 eV, is highest (0.63) at the upper end of that range. Within 1.5 eV of the Fermi level it is lowest (0.26) at −0.55 eV."]}, "run_times": {"this_property": ["Our DFT code, r²SCAN single point with density of states (12 atoms, 150 k-points, 1,100-point k-mesh for the density of states): 41 s on 16 vCPUs (AMD EPYC)."]}}